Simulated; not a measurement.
{"formula": "MgIn5", "space_group": "Cmmm", "property": "orbital make-up of the electronic states", "method": {"name": "r²SCAN, with Löwdin's projections of the states", "program": "our DFT code", "known_error": "In our tests on 61 crystals, our DFT code and VASP agreed within 0.05 eV on a centre and 1 point on a share nine times in ten, but another choice of orbitals often changes a share by 10 to 60% of itself, and typically moves a centre by 0.1 eV, or by 0.3 for an early metal's d and 0.7 for a metal's p."}, "notes": ["Our DFT code projects the states on free atoms' orbitals, made orthogonal by Löwdin's method, and our own script averages over energy, so counts and shares are approximate.", "A shell's centre is the mean energy of the middle 80% of its filled states, over all its element's atoms, and its marks are the means around their 10% and 90% points. Its count includes its share of the bonds, so a formally empty shell has one too.", "Energies are from the Fermi level, and states are counted down to −17 eV. A shell may have gaps between its marks, so its centre is a mean and needn't be a level. Weight in a distant band can pull a mark far out, and the centre too.", "Densities of states are of both spins, and are converged to about 5%, except beside narrow peaks and in dips. Those at the Fermi level are averaged over about 0.1 eV, so beside a steep edge they take in its tail.", "The rest of the states lies in shells that aren't named, such as most elements' outer s, or in no orbital, as between the atoms. Most metals' empty p shells aren't projected on, so their neighbours' counts and shares take in part of that weight.", "These states are calculated without spin–orbit coupling, which would split In 5p."], "structure": {"cell": {"a": 4.531, "b": 14.053, "c": 4.705}, "sites": [["Mg", "2a", 0, 0, 0], ["In", "2c", 0.5, 0, 0.5], ["In", "4i", 0, 0.3362, 0], ["In", "4j", 0, 0.1638, 0.5]], "relaxed_in": "r²SCAN", "starting_structure": "a calculated one from the Alexandria database"}, "values": {"filled_shells": {"In 5s": {"electrons_per_atom": 1.3, "centre_eV": -4.73, "lower_mark_eV": -8.5, "upper_mark_eV": -1.0}, "In 5p": {"electrons_per_atom": 1.9, "centre_eV": -3.52, "lower_mark_eV": -7.7, "upper_mark_eV": -0.6}}, "states_at_the_fermi_level_per_eV_per_atom": 0.42, "mean_states_per_eV_per_atom_in_ranges_from_the_fermi_level": {"−1.5 to 0 eV": 0.41, "−0.3 to 0 eV": 0.39, "0 to 0.3 eV": 0.41, "0 to 1.5 eV": 0.44}, "shares_at_the_fermi_level_percent": {"In 5p": 62, "In 5s": 28, "the rest": 9}, "states_at_the_fermi_level_per_eV_per_atom_of_its_element": {"In 5s": 0.14, "In 5p": 0.31}}, "ground_state": {"method": "r²SCAN", "program": "our DFT code", "energy_above_hull_meV_per_atom": 26, "magnetic_order": "none"}, "notes_on_the_results": {"notes": ["Within 1.5 eV of the Fermi level the density of states, per eV and atom and averaged over about 0.1 eV, is highest (0.49) at +0.70 eV. Within 1.5 eV of the Fermi level it is lowest (0.36) at the lower end of that range."]}, "run_times": {"this_property": ["Our DFT code, r²SCAN single point with density of states (6 atoms, 8×8×8 k-mesh, 3,150-point k-mesh for the density of states): 19 s on 16 vCPUs (AMD EPYC)."]}}